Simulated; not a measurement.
{"formula": "C3H5N3S", "space_group": "P2_1/c", "property": "spin–orbit splittings at the band edges", "method": {"name": "r²SCAN with spin–orbit coupling", "program": "dft", "known_error": "In our tests on 11 semiconductors with no atom heavier than tellurium, r²SCAN's split-off energies were typically 5% under the measured ones (in Carrier and Wei, arXiv:cond-mat/0403409), while its gaps are usually too narrow, and its spin splittings have had only one test against measurement (Sakano et al., arXiv:1205.3005)."}, "notes": ["The bands, and so the gap, were made self-consistent with spin–orbit coupling, with no atom moved.", "The crystal has an inversion, which with time reversal keeps every level twofold, so no band's spins are split.", "Coordinates of k are in the reciprocal axes of the conventional cell.", "The remaining notes are on the crystal's structure and ground state.", "In a crystal of molecules, the gap in r²SCAN+rVV10 was typically 35 to 45% narrower than by G₀W₀ in our tests."], "values": {"r²SCAN_gap_without_the_coupling_eV": 3.58, "r²SCAN_gap_with_the_coupling_eV": 3.58, "valence_top_at": "near k = (0.5, 0.46, 0)", "conduction_bottom_at": "near k = (0, 0.46, 0)", "valence_spin_splitting_meV": 0, "valence_spin_splitting_coefficient_α_eV_Å": 0, "conduction_spin_splitting_meV": 0, "conduction_spin_splitting_coefficient_α_eV_Å": 0}, "structure": {"cell": {"a": 8.332, "b": 6.663, "c": 10.734, "beta": 119.3}, "sites": [["C", "4e", 0.1374, 0.2112, 0.334], ["C", "4e", 0.2268, 0.0182, 0.4004], ["C", "4e", 0.3446, 0.7109, 0.5348], ["H", "4e", -0.0124, 0.1965, 0.279], ["H", "4e", 0.1799, 0.2549, 0.2565], ["H", "4e", 0.1759, 0.1703, 0.9138], ["H", "4e", 0.3708, 0.5555, 0.7081], ["H", "4e", 0.4782, 0.0514, 0.1138], ["N", "4e", 0.3137, 0.5947, 0.8548], ["N", "4e", 0.38, 0.7303, 0.4282], ["N", "4e", 0.394, 0.5539, 0.6227], ["S", "4e", 0.2205, 0.5854, 0.0474]], "relaxed_in": "r²SCAN+rVV10", "starting_structure": "a measured one from the Crystallography Open Database"}, "ground_state": {"method": "r²SCAN+rVV10", "program": "dft", "energy_above_hull_meV_per_atom": 193, "magnetic_order": "none"}, "notes_on_the_results": {"notes": ["Without the coupling, neither edge is a threefold level that lies clear of the other bands, so no split-off energy is given."]}, "run_times": {"this_property": ["r²SCAN single point, 2 runs (48 atoms): 8 s (24 k-points) and 15 s (80 k-points) on 16 vCPUs (AMD EPYC).", "r²SCAN single point with band energies, 3 runs (48 atoms, 24 k-points): from 11 s (bands at 37 k-points) to 16 s (bands at 62 k-points) on 16 vCPUs (AMD EPYC), summing to 42 s.", "r²SCAN+SOC single point with band energies (48 atoms, 24 k-points, with a search for the band edges over many further k-points): 22 s on 16 vCPUs (AMD EPYC).", "Together these used 23 vCPU-minutes."]}}